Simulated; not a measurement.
{"formula": "Sr5SnSe6", "space_group": "C2/m", "property": "infrared spectrum", "method": {"name": "r²SCAN+rVV10, from the harmonic vibrations at Γ and the Born charges, with the response to a field in r²SCAN", "program": "dft", "known_error": "In our tests of r²SCAN on 200 measured infrared and Raman lines of 41 crystals, half of the frequencies were within 1.6% and nine in ten within 7%, soft ones worst, but no intensity was compared with a measurement."}, "notes": ["By symmetry, the optical modes are 7Ag + 8Bg, seen in Raman spectra alone; and 7Au + 11Bu, seen in infrared spectra alone.", "Only a few kinds of bond are examined in naming a mode's motion, so it may also stretch others.", "The lines are at their harmonic, transverse frequencies. Stability away from Γ wasn't calculated. Intensities are areas, averaged over directions and for a mole of the formula as it's written. A relative one has the largest as 100, and is null where symmetry forbids the line. Brackets give the direction of the field that is absorbed. Only the main shares of the kinetic energy are given.", "The values leave out spin–orbit coupling.", "The remaining notes are on the crystal's structure and ground state.", "The gap in r²SCAN+rVV10 is typically 20 to 30% too narrow, by our tests."], "caution": "Some of these results are doubtful; see the notes after them.", "values": {"infrared_active_lines": 18, "strongest_line_cm-1": 149, "its_intensity_km_per_mol": 458, "total_intensity_km_per_mol": 2837, "highest_polar_longitudinal_frequency_cm-1": 202, "lines": [{"frequency_cm-1": 57, "symmetry": "Bu (⊥ b)", "relative_intensity": 49, "raman_active": false, "kinetic_energy": "Sn 60%, Se 25%, Sr 15%"}, {"frequency_cm-1": 63, "symmetry": "Bu (⊥ b)", "relative_intensity": 43, "raman_active": false, "kinetic_energy": "Sn 67%, Se 18%, Sr 15%"}, {"frequency_cm-1": 67, "symmetry": "Au (∥ b)", "relative_intensity": 44, "raman_active": false, "kinetic_energy": "Sn 74%"}, {"frequency_cm-1": 85, "symmetry": "Bu (⊥ b)", "relative_intensity": 1, "raman_active": false, "kinetic_energy": "Se 46%, Sr 36%, Sn 17%"}, {"frequency_cm-1": 90, "symmetry": "Bg", "relative_intensity": null, "raman_active": true, "kinetic_energy": "Sr 57%, Se 43%"}, {"frequency_cm-1": 91, "symmetry": "Au (∥ b)", "relative_intensity": 9, "raman_active": false, "kinetic_energy": "Se 55%, Sr 41%"}, {"frequency_cm-1": 92, "symmetry": "Ag", "relative_intensity": null, "raman_active": true, "kinetic_energy": "Sr 58%, Se 42%"}, {"frequency_cm-1": 93, "symmetry": "Bg", "relative_intensity": null, "raman_active": true, "kinetic_energy": "Sr 62%, Se 38%"}, {"frequency_cm-1": 94, "symmetry": "Bu (⊥ b)", "relative_intensity": 16, "raman_active": false, "kinetic_energy": "Se 57%, Sr 30%"}, {"frequency_cm-1": 96, "symmetry": "Bu (⊥ b)", "relative_intensity": 14, "raman_active": false, "kinetic_energy": "Se 51%, Sr 49%"}, {"frequency_cm-1": 97, "symmetry": "Bg", "relative_intensity": null, "raman_active": true, "kinetic_energy": "Sr 62%, Se 38%"}, {"frequency_cm-1": 113, "symmetry": "Au (∥ b)", "relative_intensity": 36, "raman_active": false, "kinetic_energy": "Sr 67%, Se 33%", "motion": "stretches Sr–Se"}, {"frequency_cm-1": 115, "symmetry": "Bu (⊥ b)", "relative_intensity": 37, "raman_active": false, "kinetic_energy": "Sr 69%, Se 29%", "motion": "stretches Sr–Se"}, {"frequency_cm-1": 116, "symmetry": "Ag", "relative_intensity": null, "raman_active": true, "kinetic_energy": "Se 96%"}, {"frequency_cm-1": 116, "symmetry": "Bg", "relative_intensity": null, "raman_active": true, "kinetic_energy": "Se 91%"}, {"frequency_cm-1": 123, "symmetry": "Au (∥ b)", "relative_intensity": 0, "raman_active": false, "kinetic_energy": "Sr 52%, Se 39%"}, {"frequency_cm-1": 125, "symmetry": "Ag", "relative_intensity": null, "raman_active": true, "kinetic_energy": "Se 70%, Sr 30%"}, {"frequency_cm-1": 127, "symmetry": "Bu (⊥ b)", "relative_intensity": 31, "raman_active": false, "kinetic_energy": "Sr 68%, Se 27%", "motion": "stretches Sr–Se"}, {"frequency_cm-1": 127, "symmetry": "Ag", "relative_intensity": null, "raman_active": true, "kinetic_energy": "Se 86%"}, {"frequency_cm-1": 128, "symmetry": "Bg", "relative_intensity": null, "raman_active": true, "kinetic_energy": "Sr 68%, Se 32%"}, {"frequency_cm-1": 131, "symmetry": "Bg", "relative_intensity": null, "raman_active": true, "kinetic_energy": "Se 63%, Sr 37%", "motion": "stretches Sr–Se"}, {"frequency_cm-1": 134, "symmetry": "Au (∥ b)", "relative_intensity": 13, "raman_active": false, "kinetic_energy": "Se 92%"}, {"frequency_cm-1": 140, "symmetry": "Bu (⊥ b)", "relative_intensity": 65, "raman_active": false, "kinetic_energy": "Se 54%, Sr 45%", "motion": "stretches Sr–Se"}, {"frequency_cm-1": 143, "symmetry": "Ag", "relative_intensity": null, "raman_active": true, "kinetic_energy": "Se 57%, Sr 43%", "motion": "stretches Sr–Se"}, {"frequency_cm-1": 149, "symmetry": "Au (∥ b)", "relative_intensity": 100, "raman_active": false, "kinetic_energy": "Se 61%, Sr 39%", "motion": "stretches Sr–Se"}, {"frequency_cm-1": 150, "symmetry": "Bu (⊥ b)", "relative_intensity": 90, "raman_active": false, "kinetic_energy": "Se 54%, Sr 46%", "motion": "stretches Sr–Se"}, {"frequency_cm-1": 151, "symmetry": "Bu (⊥ b)", "relative_intensity": 69, "raman_active": false, "kinetic_energy": "Sr 51%, Se 48%", "motion": "stretches Sr–Se"}, {"frequency_cm-1": 151, "symmetry": "Ag", "relative_intensity": null, "raman_active": true, "kinetic_energy": "Se 72%, Sr 28%", "motion": "stretches Sr–Se"}, {"frequency_cm-1": 153, "symmetry": "Au (∥ b)", "relative_intensity": 3, "raman_active": false, "kinetic_energy": "Se 60%, Sr 39%", "motion": "stretches Sr–Se"}, {"frequency_cm-1": 153, "symmetry": "Bg", "relative_intensity": null, "raman_active": true, "kinetic_energy": "Sr 59%, Se 41%", "motion": "stretches Sr–Se"}, {"frequency_cm-1": 154, "symmetry": "Ag", "relative_intensity": null, "raman_active": true, "kinetic_energy": "Se 76%, Sr 24%", "motion": "stretches Sr–Se"}, {"frequency_cm-1": 156, "symmetry": "Bg", "relative_intensity": null, "raman_active": true, "kinetic_energy": "Se 53%, Sr 47%", "motion": "stretches Sr–Se"}, {"frequency_cm-1": 165, "symmetry": "Bu (⊥ b)", "relative_intensity": 0, "raman_active": false, "kinetic_energy": "Sr 89%"}]}, "structure": {"cell": {"a": 7.608, "b": 13.177, "c": 7.607, "beta": 109.46}, "sites": [["Sr", "2a", 0, 0, 0], ["Sr", "4g", 0, 0.3343, 0], ["Sr", "4h", 0, 0.1669, 0.5], ["Sn", "2d", 0, 0.5, 0.5], ["Se", "4i", 0.2522, 0, 0.7477], ["Se", "8j", 0.2479, 0.3349, 0.7483]], "relaxed_in": "r²SCAN+rVV10", "starting_structure": "a calculated one from the Alexandria database"}, "ground_state": {"method": "r²SCAN+rVV10", "program": "dft", "energy_above_hull_meV_per_atom": 24, "magnetic_order": "none"}, "notes_on_the_results": {"notes": ["The second strongest line, at 150 cm⁻¹, is 90% as strong as the strongest, so a small error could make them change places.", "The Born charges, as means over directions and each element's atoms, are 2.37 for Sr, 3.72 for Sn and −2.59 for Se. A line's dipole needn't follow from the mean Born charges, since their principal values run from 1.86 to 2.72 for Sr and from −3.27 to −2.24 for Se."]}, "run_times": {"this_property": ["r²SCAN+rVV10 finite-difference Γ-point phonons with their ground state (12 atoms, 36 k-points): 82 s on 16 vCPUs (Intel Xeon).", "r²SCAN DFPT permittivity and Born charges with their ground state (12 atoms, 36 k-points, further k-points of its own for the field's response): 20 s on 16 vCPUs (AMD EPYC).", "Together these used 27 vCPU-minutes."]}}